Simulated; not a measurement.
{"material": "amorphous Nd₀.₆Hf₀.₄O₁.₇ on GaN", "family": "amorphous insulators on GaN and silicon carbide", "design": {"channel": "GaN", "host": "Nd", "guest": "Hf", "share": 0.4, "nitrogen": 0}, "what": "one cell of amorphous Nd₀.₆Hf₀.₄O₁.₇", "formula": "Hf15Nd22O63", "method": "Quenched from the melt with the learned potential PET-MAD, which also gave the vibrations, and relaxed with its cell in r²SCAN (our DFT code). The gap with vibrations is from one snapshot, so its difference from the gap at rest is noisy. A gap is at Γ. It passes over one filled level for every 20 anions, and up to as many empty ones that are spread over fewer than ten atoms. The optical permittivity is from r²SCAN in VASP.", "check_against_measurements": {"summary": "Barriers for holes were compared with 18 photoemission values from three groups, mostly of simple oxides on GaN. A change of insulator within one group's values was 0.63 eV off, against 1.03 eV for predicting no change, but among the metal oxides alone it was hardly better than predicting no change. Barriers for electrons failed the same check (1.6 eV off, no better than no change), and oxynitrides, the interface's own dipole and the other properties are unchecked.", "properties": {"barrier for holes": {"bar": "missed, with an error in a change of 0.63 eV, where 0.5 was allowed and predicting no change gives 1.03", "least_change_taken_as_resolved": "0.65 eV"}}, "failed": {"barrier for electrons": "an error in a change of 1.63 eV, against a bar of 0.50 and 1.60 for predicting no change"}}, "known_limit": "Against 12 measured cases on GaN and SiC, ten of this method's conduction edges were within about 0.8 eV, as often high as low. MgO's was about 3 eV too low, and that of an oxide of Al and Ti 1.5 eV too high. So a change in the barrier for electrons between insulators was no better than predicting none. Where our DFT code holds a lanthanide's 4f shell in the core, it uses pslibrary's PAW files with an added f projector. That projector was set by agreement with VASP, so a repeat in VASP isn't wholly independent.", "caveats": ["The learned potential treated Nd as La. DFT has Nd with its 4f shell in the core, so the edges leave out any 4f levels.", "By our own rule, a cell is partly crystallised if its cations' strongest Bragg peak is over half a perfect crystal's. Glassy ones have 0.15 to 0.4 of it, and some lie between.", "The hybrid's gaps of these glasses can miss those of real films by about 2 eV either way. Silica's is 9.9 eV against a measured 8.9 (Afanas'ev and Stesmans, 2000), and MgO's barriers on GaN are 2.3 eV for holes and 0.1 for electrons, against a measured 1.2 and 2.8 (Supardan and colleagues, 2019)."], "quench_ps": 14.1, "partly_crystallised": true, "density_g_cm3": 7.696, "optical_permittivity_zz": 4.109, "gap_ev": {"r2scan": 4.143, "hse06": 5.159, "dielectric_dependent_pbe0": 5.845, "dielectric_dependent_pbe0_with_vibrations": 5.526}, "cations": {"Hf": {"anions_around": 5.6, "median_bond_angstrom": 2.073}, "Nd": {"anions_around": 7.227, "median_bond_angstrom": 2.458}}, "largest_force_left_ev_angstrom": 0.028, "structure_from_learned_potential": {"lattice_angstrom": [[11.516, 0.0, 0.0], [0.0, 11.516, 0.0], [0.0, 0.0, 11.516]], "sites_fractional": [["O", 0.1522, 0.4786, 0.5739], ["Nd", 0.4975, 0.2462, 0.8173], ["O", 0.9714, 0.4263, 0.3635], ["O", 0.6884, 0.9486, 0.8982], ["Nd", 0.3194, 0.3359, 0.3526], ["Nd", 0.4899, 0.8573, 0.6791], ["O", 0.1633, 0.1511, 0.3144], ["Nd", 0.7716, 0.3308, 0.3617], ["O", 0.4241, 0.4983, 0.28], ["O", 0.5618, 0.3258, 0.396], ["Hf", 0.9428, 0.1613, 0.6673], ["O", 0.7815, 0.0922, 0.7052], ["O", 0.9257, 0.7254, 0.7328], ["O", 0.1492, 0.2957, 0.9748], ["O", 0.7083, 0.1284, 0.4319], ["Hf", 0.5054, 0.5574, 0.1408], ["Hf", 0.0139, 0.384, 0.5198], ["Nd", 0.5292, 0.8909, 0.0236], ["O", 0.6781, 0.5585, 0.1254], ["Nd", 0.5277, 0.5251, 0.4719], ["O", 0.4078, 0.86, 0.8612], ["O", 0.1468, 0.8661, 0.8764], ["Nd", 0.7377, 0.3852, 0.0196], ["Hf", 0.0278, 0.0825, 0.3957], ["O", 0.5214, 0.3763, 0.0718], ["O", 0.8283, 0.47, 0.8722], ["O", 0.152, 0.5615, 0.7962], ["O", 0.7214, 0.8492, 0.6673], ["O", 0.9686, 0.9707, 0.27], ["Nd", 0.7469, 0.4085, 0.6905], ["Nd", 0.0129, 0.4109, 0.8773], ["O", 0.6008, 0.4288, 0.8444], ["Hf", 0.2937, 0.4853, 0.6925], ["O", 0.6484, 0.7185, 0.9049], ["O", 0.3814, 0.235, 0.1878], ["O", 0.2001, 0.6938, 0.3587], ["O", 0.9151, 0.1862, 0.3117], ["O", 0.4397, 0.1098, 0.9898], ["O", 0.7607, 0.8787, 0.4247], ["Nd", 0.7689, 0.6836, 0.5262], ["Nd", 0.2588, 0.1086, 0.585], ["Hf", 0.5371, 0.1981, 0.1143], ["Hf", 0.0435, 0.6166, 0.6532], ["O", 0.1315, 0.9373, 0.4611], ["O", 0.5648, 0.0034, 0.5539], ["O", 0.1695, 0.731, 0.6151], ["Nd", 0.2725, 0.7081, 0.9067], ["O", 0.3062, 0.9181, 0.6181], ["Nd", 0.054, 0.5339, 0.208], ["Nd", 0.2694, 0.0341, 0.8978], ["O", 0.2462, 0.6002, 0.0991], ["O", 0.0777, 0.2196, 0.5313], ["O", 0.3319, 0.3771, 0.8161], ["O", 0.6626, 0.1955, 0.9506], ["O", 0.9275, 0.0268, 0.5459], ["O", 0.9512, 0.4638, 0.6685], ["O", 0.6974, 0.2357, 0.1856], ["Nd", 0.7713, 0.0456, 0.2347], ["Hf", 0.7427, 0.9925, 0.5564], ["O", 0.9652, 0.653, 0.501], ["O", 0.9486, 0.4106, 0.0841], ["O", 0.3164, 0.871, 0.0815], ["Hf", 0.7953, 0.0902, 0.8926], ["O", 0.9093, 0.9455, 0.8449], ["O", 0.6322, 0.6678, 0.3751], ["Nd", 0.3073, 0.0437, 0.2165], ["O", 0.3886, 0.1567, 0.4387], ["Hf", 0.2786, 0.7444, 0.2008], ["Nd", 0.0084, 0.7919, 0.3513], ["O", 0.869, 0.2846, 0.5636], ["O", 0.4353, 0.7471, 0.5085], ["O", 0.7315, 0.4795, 0.4982], ["O", 0.1063, 0.7799, 0.1683], ["O", 0.1806, 0.38, 0.2067], ["Nd", 0.5534, 0.8379, 0.3427], ["O", 0.3705, 0.1161, 0.7422], ["O", 0.3951, 0.6198, 0.7462], ["Hf", 0.7737, 0.7048, 0.1205], ["O", 0.3762, 0.4181, 0.5574], ["Nd", 0.0581, 0.8947, 0.6957], ["O", 0.6946, 0.8473, 0.1651], ["O", 0.4682, 0.7245, 0.1797], ["O", 0.4449, 0.5846, 0.9779], ["O", 0.9055, 0.2314, 0.8265], ["O", 0.3407, 0.8724, 0.3272], ["Nd", 0.0477, 0.2253, 0.1378], ["Hf", 0.552, 0.184, 0.4946], ["Nd", 0.3036, 0.392, 0.0386], ["Hf", 0.5523, 0.5901, 0.8304], ["O", 0.5893, 0.2646, 0.64], ["Hf", 0.7909, 0.8108, 0.8337], ["O", 0.6315, 0.6033, 0.6731], ["O", 0.0977, 0.0883, 0.7279], ["O", 0.8791, 0.0823, 0.0484], ["O", 0.1553, 0.0607, 0.0704], ["O", 0.8889, 0.6687, 0.2361], ["Hf", 0.2717, 0.8051, 0.4839], ["O", 0.8706, 0.757, 0.9897], ["Nd", 0.0168, 0.9125, 0.0382], ["O", 0.5442, 0.0353, 0.1939]]}, "structure_after_r2scan": {"lattice_angstrom": [[11.59, -0.066, -0.254], [-0.066, 11.625, -0.223], [-0.254, -0.223, 10.993]], "sites_fractional": [["O", 0.1456, 0.4745, 0.5661], ["Nd", 0.4966, 0.2547, 0.8305], ["O", 0.9345, 0.4276, 0.3736], ["O", 0.697, 0.9593, 0.9086], ["Nd", 0.3221, 0.3306, 0.3624], ["Nd", 0.5071, 0.8449, 0.6769], ["O", 0.1575, 0.1446, 0.3112], ["Nd", 0.7588, 0.3138, 0.3745], ["O", 0.4228, 0.4866, 0.2706], ["O", 0.548, 0.2748, 0.3463], ["Hf", 0.9615, 0.1526, 0.6711], ["O", 0.7919, 0.0956, 0.695], ["O", 0.9183, 0.7217, 0.7243], ["O", 0.1494, 0.3334, 0.9885], ["O", 0.7143, 0.1117, 0.4205], ["Hf", 0.5262, 0.5881, 0.1865], ["Hf", 0.0081, 0.3719, 0.5198], ["Nd", 0.532, 0.9022, 0.0333], ["O", 0.6844, 0.5609, 0.1192], ["Nd", 0.5148, 0.5464, 0.5073], ["O", 0.4257, 0.8457, 0.8602], ["O", 0.151, 0.8617, 0.8723], ["Nd", 0.7364, 0.384, 0.0296], ["Hf", 0.0226, 0.0843, 0.3898], ["O", 0.5206, 0.3409, 0.0436], ["O", 0.8173, 0.4712, 0.8763], ["O", 0.149, 0.5617, 0.7992], ["O", 0.7225, 0.8532, 0.6647], ["O", 0.9527, 0.971, 0.2641], ["Nd", 0.7503, 0.366, 0.7051], ["Nd", 0.0083, 0.4283, 0.8888], ["O", 0.5877, 0.4405, 0.8084], ["Hf", 0.2864, 0.4782, 0.7015], ["O", 0.6696, 0.7207, 0.9229], ["O", 0.3565, 0.2364, 0.1793], ["O", 0.1858, 0.6946, 0.3512], ["O", 0.9162, 0.1913, 0.3109], ["O", 0.4684, 0.0972, 0.0009], ["O", 0.7663, 0.8515, 0.4248], ["Nd", 0.7681, 0.6743, 0.5293], ["Nd", 0.2582, 0.093, 0.585], ["Hf", 0.5241, 0.2052, 0.1515], ["Hf", 0.0401, 0.6129, 0.6472], ["O", 0.1328, 0.9338, 0.4706], ["O", 0.5683, 0.9809, 0.5288], ["O", 0.1665, 0.7271, 0.6184], ["Nd", 0.2766, 0.7117, 0.9033], ["O", 0.3155, 0.9114, 0.6308], ["Nd", 0.0387, 0.5253, 0.2377], ["Nd", 0.286, 0.0189, 0.8935], ["O", 0.2287, 0.617, 0.0869], ["O", 0.0834, 0.2126, 0.5413], ["O", 0.3317, 0.3789, 0.8303], ["O", 0.6966, 0.2309, 0.8856], ["O", 0.9328, 0.0136, 0.5403], ["O", 0.9466, 0.4618, 0.6653], ["O", 0.703, 0.2305, 0.1732], ["Nd", 0.775, 0.048, 0.2163], ["Hf", 0.7521, 0.984, 0.5473], ["O", 0.9587, 0.6572, 0.4894], ["O", 0.9408, 0.4064, 0.0937], ["O", 0.3223, 0.8792, 0.0732], ["Hf", 0.8001, 0.0961, 0.8837], ["O", 0.9139, 0.9523, 0.8294], ["O", 0.6098, 0.6475, 0.3524], ["Nd", 0.3017, 0.041, 0.2204], ["O", 0.3756, 0.1427, 0.4332], ["Hf", 0.2683, 0.7564, 0.1993], ["Nd", 0.0013, 0.8005, 0.3464], ["O", 0.8708, 0.2696, 0.5596], ["O", 0.4328, 0.7381, 0.5054], ["O", 0.7028, 0.4721, 0.5206], ["O", 0.1203, 0.837, 0.1801], ["O", 0.1722, 0.3874, 0.242], ["Nd", 0.5515, 0.8452, 0.3476], ["O", 0.3701, 0.1234, 0.7489], ["O", 0.3898, 0.6116, 0.7507], ["Hf", 0.7744, 0.7111, 0.0993], ["O", 0.3735, 0.4203, 0.558], ["Nd", 0.0576, 0.8876, 0.6877], ["O", 0.6932, 0.8451, 0.1675], ["O", 0.4573, 0.7417, 0.1877], ["O", 0.4585, 0.5854, 0.9993], ["O", 0.9306, 0.2427, 0.8222], ["O", 0.3377, 0.8781, 0.3393], ["Nd", 0.0607, 0.2351, 0.132], ["Hf", 0.5457, 0.1536, 0.4751], ["Nd", 0.3154, 0.4156, 0.0564], ["Hf", 0.5512, 0.597, 0.8435], ["O", 0.5817, 0.243, 0.6234], ["Hf", 0.7986, 0.817, 0.8326], ["O", 0.6043, 0.6556, 0.6759], ["O", 0.1108, 0.0741, 0.7325], ["O", 0.8921, 0.095, 0.0454], ["O", 0.1678, 0.0754, 0.0528], ["O", 0.9017, 0.6747, 0.2146], ["Hf", 0.2693, 0.8022, 0.4897], ["O", 0.887, 0.7796, 0.9902], ["Nd", 0.0263, 0.9323, 0.0291], ["O", 0.5357, 0.0299, 0.2268]]}, "run_times": ["r²SCAN and HSE06 on the channel's crystal in our DFT code (4 atoms): 11 s on 16 vCPUs (Intel Xeon).", "melt, quench and vibrations of the glass with PET-MAD, 6 runs (100 atoms): 715 to 1,890 s each on 4 vCPUs (AMD EPYC, Intel Xeon).", "r²SCAN relaxation of the glass in our DFT code, 6 runs (100 atoms): 227 to 576 s each on 16 vCPUs (AMD EPYC, Intel Xeon).", "levels of the glass in our DFT code, once with HSE06 and twice with dielectric-dependent PBE0, 6 runs (100 atoms): 357 to 734 s each on 16 vCPUs (AMD EPYC, Intel Xeon).", "melt and quench of the insulator on the channel with PET-MAD, 10 runs (277 atoms): 622 to 1,623 s each on 16 vCPUs (AMD EPYC, Intel Xeon).", "r²SCAN relaxation of the stack in our DFT code, 10 runs (367 atoms): 626 to 1,255 s each on 16 vCPUs (AMD EPYC, Intel Xeon)."]}